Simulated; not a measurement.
{"formula": "ZnCoF6", "space_group": "P-31c", "property": "Bader charges", "method": {"name": "r²SCAN+U (U = 2.3 eV on Co), with Bader's analysis of the density", "program": "our DFT code", "known_error": "In our tests on over 100 crystals, our DFT code's and VASP's mean charges of an element differed by 0.01 e in the median, and by about 0.3 e at most, in perchlorates, where our DFT code's match a calculation with all the electrons."}, "notes": ["A Bader charge is not an oxidation state: in a salt it's usually smaller, and in an alloy it also counts how the atoms share the space.", "Our own script averages the atoms' charges, and gives any maximum of the density on a bond between two like atoms of a non-metal or metalloid to those atoms.", "The remaining notes are on the crystal's structure and ground state.", "In our tests on five chlorides and bromides, the gap in r²SCAN with a U was up to 1.5 eV too narrow. We have tested no fluoride, whose gap may be several eV too narrow.", "r²SCAN+U can choose the wrong magnetic order, or give one to a crystal that really has none."], "caution": "The crystal's structure or ground state is in some doubt; see the notes after the results.", "structure": {"cell": {"a": 4.791, "c": 8.86}, "sites": [["Zn", "2c", "1/3", "2/3", 0.25], ["Co", "2b", 0, 0, 0], ["F", "12i", 0.0108, 0.3113, 0.1162]], "relaxed_in": "r²SCAN+U (U = 2.3 eV on Co)", "starting_structure": "a calculated one from the Alexandria database"}, "values": {"mean_charges_e": {"Zn": 1.6, "Co": 2.02, "F": -0.6}, "mean_basin_volumes_Å3": {"Zn": 8.4, "Co": 6.2, "F": 12.3}}, "ground_state": {"method": "r²SCAN+U", "program": "our DFT code", "energy_above_hull_meV_per_atom": 9, "magnetic_order": "antiferromagnetic"}, "notes_on_the_results": {"notes": ["The remaining notes are on the crystal's structure and ground state.", "The crystal lies 9 meV per atom above another structure of this formula, one from the Materials Project in space group R-3."]}, "run_times": {"this_property": ["Our DFT code, r²SCAN+U single point with Bader charges (32 atoms, 160 k-points, spin-polarised): 33 s on 16 vCPUs (AMD EPYC)."]}}